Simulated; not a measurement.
{"formula": "Na3NpO4(OH)2", "space_group": "Fdd2", "property": "elastic stiffness", "method": {"name": "r²SCAN, from the stresses under strains of about 1% with the atoms relaxed, at 0 K", "program": "dft", "known_error": "In our tests of r²SCAN on semiconductors and insulators without moments, the bulk modulus was typically 6% from the measured one (167 crystals), and the shear modulus 4%, mostly too high (57)."}, "notes": ["The constants are the independent ones, in Voigt's notation, with x along a and y in the plane of a and b.", "The first three moduli are a polycrystal's, as Hill's means of Reuss's and Voigt's bounds, and they give the sound speeds and the Debye temperature. The hydrostatic bulk modulus is a single crystal's, in the limit of zero pressure. The minimum conductivity is Cahill's estimate of what vibrations alone would carry in the same solid fully disordered, at high temperature, and isn't the crystal's.", "An elastically stable crystal can still have unstable vibrations.", "The values leave out spin–orbit coupling.", "The remaining notes are on the crystal's structure and ground state.", "Where empty 5f levels set the gap, that in r²SCAN can be far narrower than a hybrid functional's, and we haven't tested it against measurement.", "With spin–orbit coupling a gap in r²SCAN is usually too narrow, so it needn't be nearer the real one than the gap without."], "structure": {"cell": {"a": 5.927, "b": 20.072, "c": 10.211}, "sites": [["Na", "8a", 0, 0, 0], ["Na", "16b", 0.0042, 0.0911, 0.3422], ["Np", "8a", 0, 0, 0.6656], ["O", "16b", 0.0579, 0.3205, 0.402], ["O", "16b", 0.1054, 0.3027, 0.7851], ["O", "16b", 0.1094, 0.3022, 0.0482], ["H", "16b", 0.0065, 0.3624, 0.3651]], "relaxed_in": "r²SCAN", "starting_structure": "a measured one from the Crystallography Open Database"}, "values": {"bulk_modulus_GPa": 41.1, "shear_modulus_GPa": 15.3, "young_modulus_GPa": 40.8, "poisson_ratio": 0.33, "elastically_stable": true, "elastic_constants_GPa": {"C11": 56.2, "C12": 17.8, "C13": 40.3, "C22": 70.6, "C23": 28.2, "C33": 83.9, "C44": 10.5, "C55": 16.5, "C66": 12.4}, "density_g_per_cm3": 4.42, "hydrostatic_bulk_modulus_GPa": 39.6, "bulk_modulus_bounds_GPa": [39.6, 42.6], "shear_modulus_bounds_GPa": [14.4, 16.2], "universal_anisotropy_index": 0.68, "bulk_over_shear_modulus": 2.68, "young_moduli_along_x_y_z_GPa": [36.5, 60.6, 51.3], "linear_compressibilities_along_x_y_z_per_TPa": [13.0, 9.96, 2.35], "longitudinal_sound_speed_km_per_s": 3.73, "transverse_sound_speed_km_per_s": 1.86, "mean_sound_speed_km_per_s": 2.09, "debye_temperature_K": 267, "minimum_lattice_thermal_conductivity_W_per_m_K": 0.76}, "ground_state": {"method": "r²SCAN", "program": "dft", "energy_above_hull_meV_per_atom": 5, "magnetic_order": "none"}, "run_times": {"this_property": ["r²SCAN relaxation in a fixed cell for the elastic constants, 7 runs (24 atoms, 75 k-points): from 39 s (4 steps) to 3.0 min (11 steps) on 16 vCPUs (AMD EPYC), summing to 13 min."]}}